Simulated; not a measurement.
{"formula": "CsZnPdF5", "space_group": "Imma", "property": "Bader charges", "method": {"name": "r²SCAN, with Bader's analysis of the density", "program": "our DFT code", "known_error": "In our tests on over 100 crystals, our DFT code's and VASP's mean charges of an element differed by 0.01 e in the median, and by about 0.3 e at most, in perchlorates, where our DFT code's match a calculation with all the electrons."}, "notes": ["Sites are numbered by element in the order of the structure's list, and are given only where an element's atoms differ by 0.05 e or more.", "A Bader charge is not an oxidation state: in a salt it's usually smaller, and in an alloy it also counts how the atoms share the space.", "Our own script averages the atoms' charges, and gives any maximum of the density on a bond between two like atoms of a non-metal or metalloid to those atoms."], "caution": "The crystal's structure or ground state is in some doubt; see the notes after the results.", "structure": {"cell": {"a": 6.498, "b": 7.574, "c": 10.629}, "sites": [["Cs", "4e", 0, 0.25, 0.6155], ["Zn", "4a", 0, 0, 0], ["Pd", "4c", 0.25, 0.25, 0.25], ["F", "4e", 0, 0.25, 0.9318], ["F", "16j", 0.2311, 0.065, 0.12]], "relaxed_in": "r²SCAN", "starting_structure": "a calculated one, made by putting other elements into a structure from the Materials Project or the Crystallography Open Database and relaxing it with the learned potential PET-OMat"}, "values": {"mean_charges_e": {"Cs": 0.94, "Zn": 1.53, "Pd": 1.1, "F": -0.71}, "charges_of_unlike_sites_e": {"F1": -0.79, "F2": -0.7}, "mean_basin_volumes_Å3": {"Cs": 34.6, "Zn": 8.5, "Pd": 17.5, "F": 14.0}}, "ground_state": {"method": "r²SCAN", "program": "our DFT code", "energy_above_hull_meV_per_atom": 0, "magnetic_order": "none"}, "notes_on_the_results": {"notes": ["The remaining notes are on the crystal's structure and ground state.", "In our tests on compounds of Rh, Ir, Pd, Pt or Au with oxygen or a halogen, so narrow a gap in r²SCAN was typically 45 to 65% narrower than HSE06's, which may itself be too wide."]}, "run_times": {"this_property": ["Our DFT code, r²SCAN single point with Bader charges (16 atoms, 144 k-points): 29 s on 4 vCPUs (Intel Xeon)."]}}